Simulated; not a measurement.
{"formula": "La5AuSi2", "space_group": "I4/mcm", "property": "Bader charges", "method": {"name": "r²SCAN, with Bader's analysis of the density", "program": "our DFT code", "known_error": "In our tests on over 100 crystals, our DFT code's and VASP's mean charges of an element differed by 0.01 e in the median, and by about 0.3 e at most, in perchlorates, where our DFT code's match a calculation with all the electrons."}, "notes": ["A Bader charge is not an oxidation state: in a salt it's usually smaller, and in an alloy it also counts how the atoms share the space.", "Our own script averages the atoms' charges, and gives any maximum of the density on a bond between two like atoms of a non-metal or metalloid to those atoms.", "Electrons between the atoms, as in an electride, count as an atom's unless the density has a maximum there.", "The values leave out spin–orbit coupling."], "caution": "The crystal's structure or ground state is in some doubt; see the notes after the results.", "values": {"mean_charges_e": {"La": 1.07, "Au": -2.14, "Si": -1.62}, "mean_basin_volumes_Å3": {"La": 27.2, "Au": 38.5, "Si": 28.6}}, "structure": {"cell": {"a": 7.885, "c": 14.927}, "sites": [["La", "4c", 0, 0, 0], ["La", "16l", 0.1779, 0.6779, 0.1432], ["Au", "4a", 0, 0, 0.25], ["Si", "8h", 0.388, 0.888, 0]], "relaxed_in": "r²SCAN", "starting_structure": "a calculated one from the Alexandria database"}, "ground_state": {"method": "r²SCAN", "program": "our DFT code", "energy_above_hull_meV_per_atom": 27, "magnetic_order": "none"}, "notes_on_the_results": {"notes": ["The remaining notes are on the crystal's structure and ground state.", "No moments are counted, by the atomic spheres and the net moment, but the run that gives the ground state's energy is spin-polarised, which the real crystal may not be. Its spin density's absolute value adds up to 0.13 μB per atom. Other results here may be for a state without spin."]}, "run_times": {"this_property": ["Our DFT code, r²SCAN single point with Bader charges (16 atoms, 200 k-points, spin-polarised): 43 s on 16 vCPUs (AMD EPYC)."]}}